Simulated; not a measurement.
{"formula": "LaYZn2Ge2", "space_group": "P6_3/mmc", "property": "electron–phonon coupling and superconductivity", "method": {"name": "Harmonic phonons and their coupling to the electrons by linear response in r²SCAN, without spin–orbit coupling, and then the isotropic Eliashberg equations, with an assumed μ* of 0.13, the conventional value (arXiv:cond-mat/9604124), which we take at the phonons' root mean square energy", "program": "dft", "known_error": "In our tests on 39 superconductors it gave 0.3 to 5.5 times the measured transition temperature, and typically 1.3 times, on 20 its λ was typically 1.5 times the value inferred from experiment, and a few metals that hardly superconduct, or don't, got transitions of up to 12 K."}, "notes": ["The mesh of phonons stands for a supercell 13 Å wide. The electrons' smearing of 0.4 eV, with which the phonons were calculated, can hide a weak charge-density wave. For the sums over the Fermi surface, the phonons and their coupling were interpolated onto a much denser mesh.", "A transition temperature of zero means that none was found down to 0.1 K."], "caution": "Some of these results are doubtful; see the notes after them.", "structure": {"cell": {"a": 4.26, "c": 16.469}, "sites": [["La", "2a", 0, 0, 0], ["Y", "2b", 0, 0, 0.25], ["Zn", "4f", "1/3", "2/3", 0.1542], ["Ge", "4f", "1/3", "2/3", 0.6203]], "relaxed_in": "r²SCAN", "starting_structure": "a calculated one from the Open Quantum Materials Database"}, "values": {"electron_phonon_coupling_lambda": 0.16, "lambda_by_the_element_that_moves": {"La": 0.03, "Y": 0.02, "Zn": 0.05, "Ge": 0.05}, "three_lowest_branches_share_of_lambda_percent": 9, "most_strongly_coupled_share_of_the_zone_that_gives_half_of_lambda_percent": 27, "superconducting_temperature_K": 0.0, "superconducting_temperature_at_other_mu_star_K": {"0.10": 0, "0.16": 0}, "superconducting_temperature_anisotropic_K": 0.0, "sommerfeld_coefficient_with_phonon_enhancement_mJ_per_K2_per_mol_of_formula_units": 2.7, "states_of_both_spins_at_fermi_level_per_eV_per_atom": 0.17, "plasma_energy_eV": 2.3, "root_mean_square_fermi_speed_1e6_m_per_s": 0.51, "coupling_weighted_logarithmic_mean_phonon_energy_meV": 15, "coupling_weighted_root_mean_square_phonon_energy_meV": 17, "lambda_times_mean_square_phonon_energy_meV2": 46, "phonon_energy_below_which_half_of_lambda_lies_meV": 16, "highest_phonon_energy_meV": 29}, "ground_state": {"method": "r²SCAN", "program": "dft", "energy_above_hull_meV_per_atom": 0, "magnetic_order": "none"}, "notes_on_the_results": {"notes": ["With an eighth of the points on the mesh for the Fermi surface, λ comes out within 1%. The full mesh's density of states is within 3% of the converged one. The phonons' own mesh wasn't refined. The phonons were calculated directly at none of the wavevectors that would double the primitive cell, so an instability there could be missed."]}, "run_times": {"this_property": ["r²SCAN single point, 2 runs (12 atoms): 11 s (54 k-points) and 20 s (432 k-points) on 4 vCPUs (Intel Xeon).", "r²SCAN relaxation (12 atoms, 243 k-points, 2 steps): 9 s on 16 vCPUs (Intel Xeon).", "r²SCAN DFPT electron–phonon coupling with its ground state, Boltzmann resistivity and Eliashberg equations (12 atoms, 243 k-points, 9-point q-mesh, 4,608-point fine k- and q-mesh): 55 min on 60 vCPUs (Intel Xeon).", "Together these used 55 vCPU-hours."]}}